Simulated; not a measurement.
{"property": "core-level binding energies and their shifts (XPS)", "surface": "amorphous Al₂O₃ with 7.2 OH per nm²", "species": "WF6 (tungsten hexafluoride), adsorbed whole. Its W is bonded to 1 O of the surface; 1 of its F is bonded to 1 Al of the surface. It accepts 4 hydrogen bonds. Within the slab 1 Al–O and 2 O–H bonds opened and 1 Al–O and 2 O–H bonds formed.", "structure_from": "r²SCAN+rVV10 in our DFT code relaxed it, after a search with a learned potential. It's the lowest structure found in which the adsorbate stays whole, and its reactions, which may lead lower, weren't searched for. In that functional it lies at -1.97 eV from the clean slab and the free adsorbate.", "series": ["Core levels after adsorption of compounds of W on amorphous Al₂O₃ with 7.2 OH per nm², changing the ligands", "Core levels after adsorption of the compounds MF6 on amorphous Al₂O₃ with 7.2 OH per nm², changing the central atom M", "Core levels after adsorption of WF6 on hydroxylated amorphous oxides, changing the oxide", "Core levels after adsorption of WF6 on hydroxylated Al₂O₃, changing its form and face", "Core levels after adsorption of WF6 on amorphous Al₂O₃, changing how the surface is ended"], "slab": "The slab was cut from a glass that the learned potential PET-MAD-S 1.6 quenched from the melt, and that r²SCAN+rVV10 relaxed to zero stress. Its lower part is held, and carries three split water molecules. That potential placed the water, and annealed the slab, and r²SCAN+rVV10 then chose among several forms. Here its cell has 36 Al, 61 O, 14 H, W and 6 F in all, on 1.11 nm², which makes 0.90 of the added species per nm². This is one patch of 1.1 nm² of one glass, whose sites differ from each other and from other patches'. The clean face is metastable, as a rearranged form of a slab of 111 atoms lies about 1.0 eV lower in r²SCAN+rVV10.", "definition": "A binding energy is the energy that takes one electron out of that atom's core shell, with the other electrons relaxed and the nuclei held, as in the main line of an X-ray photoelectron spectrum (XPS). It counts from the clean face's vacuum level, with the substrate's own lines held where they are on the clean face, as spectra are aligned in practice. A measured spectrum counts from the sample's Fermi level, and so lies several eV lower, so it's the distances between the lines here, the substrate's included, that compare with one. A shift is this line less the other, so that a positive one is a higher binding energy. Its initial-state part is the change in the depth of the shell's Kohn–Sham level without a hole, and its final-state part is the rest, which is negative where the hole is better screened. Satellites, multiplets and vibrations are left out.", "method": "Plane-wave PAW DFT in VASP 6.6.1, in r²SCAN, HSE06 and PBEsol, all on that one structure, with a cutoff of 450 eV, real-space projectors, Gaussian smearing of 0.05 eV, the Γ point, and the Coulomb kernel cut off across the vacuum. The PAW files are Al_GW, O, H, W_sv_GW and F. Each energy is the difference of two self-consistent total energies, with and without the hole (ΔSCF). The hole is spherical and has no spin, and the rest of the core is frozen. The runs have no spin. The electron leaves the slab. Our own classical correction turns the thin slab, with a hole in every cell, into a thick solid with one hole. It treats the hole as a charge in a layered dielectric (after Komsa and Pasquarello, Phys. Rev. Lett. 110, 095505, 2013), whose permittivity is the slab's own answer to a field in r²SCAN. With a hole the bands' fillings are held, with few or no empty bands, so VASP's warnings of too few bands and of their order are expected. The energy is minimised until a step gains under 3 meV, or for at most 16 steps (twice, if those still gain over 30), in PBEsol from the ground state's orbitals, and then in each other functional from the last one's. That aims at the state which grows out of the ground state, though where the hole pulls an empty level down, electrons can drift into it. Charges are Bader's, from critic2, and count the hole's own. They're only a rough guide to a shift, since a hole makes its atom's basin swell, and the border between two atoms of one element moves easily. So a species' gain of Bader electrons overstates what the hole draws from the slab, most of all where its atom is bonded to the surface. A bond here is a distance within about 0.4 Å of the sum of two covalent radii.", "scale": "The calculation gives only differences, so each functional is made to match one measured line of each element, which no shift depends on: W 4f7/2 at 31.4 eV from the Fermi level in tungsten (as given by the X-Ray Data Booklet), with HSE06 made to match r²SCAN on a smaller cell of it; F 1s at 694.31 eV in HF gas (as given by Beach, 1985); Al 2p3/2 at 72.7 eV from the Fermi level in aluminium (as given by Preobrajenski et al., 2021), with HSE06 made to match r²SCAN on AlCl3 gas instead; O 1s at 539.9 eV in H2O gas (as given by Ozaki et al., 2016). ", "known_errors": "Our lab check was on OH, water and small molecules on oxides, half of them on TiO₂. r²SCAN missed 14 measured shifts between two lines of one element in one sample by 0.30 eV on average, or 11% of their mean size (HSE06 by 0.31 eV and PBEsol by 0.29 eV), and by 1.1 at most, and had the right sign in 14 of the 14 of 0.2 eV or more. It missed 4 distances between lines of unlike elements by 0.34 eV on average, or 0.16% (HSE06 by 0.26 eV and PBEsol by 0.53 eV), and by 0.5 at most. That met our own marks. It had no case like this one, with such a species on this sort of substrate, so these values' errors may be larger. A transition metal's own line in a compound is less sure: r²SCAN missed 6 measured shifts of Ti, Cr, Fe and Co between gases by 0.45 eV on average, or 18% (HSE06 by 0.30 eV). The scale of W and Al is set in a metallic crystal, and carries over to other materials less well. On such scales r²SCAN's binding energies of gases were off from measurements by -0.1 to +0.1 eV for Sn, -1.2 to -0.3 eV for Ti, -1.1 to -0.3 eV for Cr, +0.3 to +0.4 eV for Fe and +0.2 to +0.9 eV for Co (at most 0.3%), and no other element was tested. A distance between such a line and another element's has that error too, and shifts between like compounds should be surer. On the molecules by which we chose the PAW files, r²SCAN's shifts differed on average from those of all-electron PySCF, whose whole core relaxes, by 0.07 eV for W (1%; 4 molecules; 0.03 eV in the final-state part alone), 0.03 eV for F (3%; 8 molecules; 0.01 eV in the final-state part alone), 0.15 eV for Al (6%; 6 molecules; 0.09 eV in the final-state part alone) and 0.03 eV for O (2%; 8 molecules; 0.05 eV in the final-state part alone). In tests on a few insulators and semiconductors, a line moved by 0.03 eV on average and 0.16 at most with the holes twice as far apart, at the same coverage (21 holes, in PBEsol); by 0.03 eV on average and 0.10 at most with a thicker slab (9 holes, in PBEsol); by 0.01 eV on average and 0.08 at most with a finer k-mesh (15 holes, in PBEsol); by 0.03 eV on average and 0.13 at most with a cutoff of 600 eV and exact projectors (9 holes, in r²SCAN). Between our thin slabs of one compound, the distance of the substrate's own lines from each other varies by up to about 0.4 eV (0.7 in SrTiO₃). No shift of a surface species from a free molecule was checked against measurements, and such a one also has the error of the face's vacuum level. The lines are for this coverage, and include the field of the species in the other cells. In three PBEsol tests outside metals, a quarter of the coverage moved a line by 0.14 to 0.37 eV, or 14 to 27% of the species' change to the vacuum level. A line also depends on its structure: bonds 0.02 Å shorter moved one molecule's Hf 4f by 0.22 eV.", "not_calculated": "The lines of 1 further sort of atom in or beside the species.", "substrate": {"about": "Its own lines are of a hole on one atom near the clean slab's middle, which is only 5 Å under its outermost atoms, moved by their initial-state shifts to the mean of that element's atoms there.", "binding_energy_eV": {"Al 2p3/2": {"r²SCAN": 79.2, "HSE06": 79.16, "PBEsol": 78.93}, "O 1s": {"r²SCAN": 536.03, "HSE06": 535.99, "PBEsol": 536.04}}, "standard_deviation_of_those_atoms'_levels_in_r²SCAN_eV": {"Al": 0.38, "O": 0.44}, "electronic_permittivity_in_the_slab's_middle_in_r²SCAN": 2.8, "change_of_the_vacuum_level_from_the_clean_face's_in_r²SCAN_eV": 1.15}, "lines": [{"line": "W 4f7/2", "atom": "W1", "which_is": "W in WF6, bonded to 6 F, and to O of the surface", "atoms_like_it_with_itself": 1, "bond_lengths_ang": {"F": [1.86, 1.88, 1.9, 1.94, 2.01, 2.09], "surface O": [1.77]}, "height_over_the_clean_face's_outermost_heavy_atom_ang": 0.2, "doubt": "Its energy was slow to settle, probably as electrons drifted into a level that the hole pulls down. So every functional's value may include some or all of that transfer, and a measured line may be split, or lie higher. The functionals differ by over 1 eV, which is far more than usual.", "binding_energy_eV": {"r²SCAN": 41.81, "HSE06": 42.31, "PBEsol": 41.21}, "shifts": [{"from": "free WF6's W bonded to 6 F", "eV": {"r²SCAN": -4.06, "HSE06": -4.13, "PBEsol": -3.97}, "initial-state_part_in_r²SCAN_eV": -2.48, "final-state_part_in_r²SCAN_eV": -1.58}], "in_r²SCAN": {"bader_charge_without_and_with_the_hole_e": [3.31, 3.16], "species'_gain_of_bader_electrons_with_the_hole": 0.49, "correction_for_the_hole's_images_already_included_eV": 2.93}}, {"line": "F 1s", "atom": "F2", "which_is": "F in WF6, bonded to W, and to Al of the surface", "atoms_like_it_with_itself": 1, "bond_lengths_ang": {"W": [2.09], "surface Al": [1.92]}, "height_over_the_clean_face's_outermost_heavy_atom_ang": -1.8, "binding_energy_eV": {"r²SCAN": 689.92, "HSE06": 689.84, "PBEsol": 689.85}, "shifts": [{"from": "free WF6's F bonded to W", "eV": {"r²SCAN": -3.48, "HSE06": -3.62, "PBEsol": -3.49}, "initial-state_part_in_r²SCAN_eV": -2.66, "final-state_part_in_r²SCAN_eV": -0.82}], "in_r²SCAN": {"bader_charge_without_and_with_the_hole_e": [-0.79, -0.05], "species'_gain_of_bader_electrons_with_the_hole": 0.14, "correction_for_the_hole's_images_already_included_eV": 2.78}}, {"line": "F 1s", "atom": "F3", "which_is": "F in WF6, bonded to W", "atoms_like_it_with_itself": 5, "bond_lengths_ang": {"W": [1.9]}, "hydrogen_bonds": ["accepted from O, 2.17 Å from the H"], "height_over_the_clean_face's_outermost_heavy_atom_ang": 0.2, "binding_energy_eV": {"r²SCAN": 689.67, "HSE06": 689.67, "PBEsol": 689.62}, "shifts": [{"from": "free WF6's F bonded to W", "eV": {"r²SCAN": -3.72, "HSE06": -3.78, "PBEsol": -3.72}, "initial-state_part_in_r²SCAN_eV": -2.7, "final-state_part_in_r²SCAN_eV": -1.02}], "in_r²SCAN": {"bader_charge_without_and_with_the_hole_e": [-0.64, 0.04], "species'_gain_of_bader_electrons_with_the_hole": 0.24, "range_of_the_like_atoms'_initial-state_shifts_from_this_one_eV": [-0.17, 0.1], "correction_for_the_hole's_images_already_included_eV": 2.97}}, {"line": "Al 2p3/2", "atom": "Al4", "which_is": "surface Al bonded to 5 O, and to F of the species", "atoms_like_it_with_itself": 1, "bond_lengths_ang": {"O": [1.8, 1.82, 1.92, 1.92, 1.97], "species F": [1.92]}, "height_over_the_clean_face's_outermost_heavy_atom_ang": -3.5, "binding_energy_eV": {"r²SCAN": 78.9, "HSE06": 78.85, "PBEsol": 78.63}, "shifts": [{"from": "the substrate's own line", "eV": {"r²SCAN": -0.3, "HSE06": -0.31, "PBEsol": -0.3}, "initial-state_part_in_r²SCAN_eV": -0.39, "final-state_part_in_r²SCAN_eV": 0.09}], "in_r²SCAN": {"bader_charge_without_and_with_the_hole_e": [2.53, 3.02], "correction_for_the_hole's_images_already_included_eV": 2.62}}, {"line": "O 1s", "atom": "O5", "which_is": "surface O bonded to Al, and to W of the species", "atoms_like_it_with_itself": 1, "bond_lengths_ang": {"Al": [1.9], "species W": [1.77]}, "height_over_the_clean_face's_outermost_heavy_atom_ang": -0.4, "binding_energy_eV": {"r²SCAN": 536.24, "HSE06": 536.29, "PBEsol": 536.24}, "shifts": [{"from": "the substrate's own line", "eV": {"r²SCAN": 0.21, "HSE06": 0.3, "PBEsol": 0.2}, "initial-state_part_in_r²SCAN_eV": 0.74, "final-state_part_in_r²SCAN_eV": -0.53}], "in_r²SCAN": {"bader_charge_without_and_with_the_hole_e": [-1.11, -0.7], "correction_for_the_hole's_images_already_included_eV": 2.94}}, {"line": "O 1s", "atom": "O6", "which_is": "surface O bonded to H and 2 Al", "atoms_like_it_with_itself": 1, "bond_lengths_ang": {"H": [1.03], "Al": [1.76, 1.78]}, "hydrogen_bonds": ["donated to F, 1.41 Å from the H"], "height_over_the_clean_face's_outermost_heavy_atom_ang": -2.5, "binding_energy_eV": {"r²SCAN": 537.8, "HSE06": 537.78, "PBEsol": 537.71}, "shifts": [{"from": "the substrate's own line", "eV": {"r²SCAN": 1.77, "HSE06": 1.79, "PBEsol": 1.67}, "initial-state_part_in_r²SCAN_eV": 1.18, "final-state_part_in_r²SCAN_eV": 0.59}], "in_r²SCAN": {"bader_charge_without_and_with_the_hole_e": [-1.59, -0.91], "correction_for_the_hole's_images_already_included_eV": 2.67}}, {"line": "O 1s", "atom": "O7", "which_is": "surface O bonded to H and 2 Al", "atoms_like_it_with_itself": 1, "bond_lengths_ang": {"H": [0.97], "Al": [1.86, 1.9]}, "height_over_the_clean_face's_outermost_heavy_atom_ang": -1.6, "binding_energy_eV": {"r²SCAN": 538.35, "HSE06": 538.32, "PBEsol": 538.28}, "shifts": [{"from": "the substrate's own line", "eV": {"r²SCAN": 2.32, "HSE06": 2.33, "PBEsol": 2.24}, "initial-state_part_in_r²SCAN_eV": 1.64, "final-state_part_in_r²SCAN_eV": 0.68}], "in_r²SCAN": {"bader_charge_without_and_with_the_hole_e": [-1.51, -0.9], "correction_for_the_hole's_images_already_included_eV": 2.74}}, {"line": "O 1s", "atom": "O8", "which_is": "surface O bonded to 3 Al", "atoms_like_it_with_itself": 1, "bond_lengths_ang": {"Al": [1.69, 1.82, 1.84]}, "height_over_the_clean_face's_outermost_heavy_atom_ang": -3.0, "binding_energy_eV": {"r²SCAN": 535.8, "HSE06": 535.77, "PBEsol": 535.84}, "shifts": [{"from": "the substrate's own line", "eV": {"r²SCAN": -0.23, "HSE06": -0.22, "PBEsol": -0.21}, "initial-state_part_in_r²SCAN_eV": -0.48, "final-state_part_in_r²SCAN_eV": 0.25}], "in_r²SCAN": {"bader_charge_without_and_with_the_hole_e": [-1.64, -0.93], "correction_for_the_hole's_images_already_included_eV": 2.65}}, {"line": "O 1s", "atom": "O9", "which_is": "surface O bonded to 3 Al", "atoms_like_it_with_itself": 1, "bond_lengths_ang": {"Al": [1.77, 1.84, 2.14]}, "height_over_the_clean_face's_outermost_heavy_atom_ang": -3.8, "binding_energy_eV": {"r²SCAN": 536.17, "HSE06": 536.12, "PBEsol": 536.18}, "shifts": [{"from": "the substrate's own line", "eV": {"r²SCAN": 0.14, "HSE06": 0.13, "PBEsol": 0.14}, "initial-state_part_in_r²SCAN_eV": 0.31, "final-state_part_in_r²SCAN_eV": -0.17}], "in_r²SCAN": {"bader_charge_without_and_with_the_hole_e": [-1.66, -0.94], "correction_for_the_hole's_images_already_included_eV": 2.6}}], "agreement_of_the_functionals": {"shifts_whose_sign_they_agree_on": 9, "shifts_whose_sign_they_disagree_on": 0, "their_mean_span": "0.08 eV, or 4% of the shifts' mean size"}, "clean_face's_top_atoms'_binding_energies_in_r²SCAN_eV": ["O bonded to H and 2 Al, 1.3 Å deep: 537.32", "O bonded to H and 2 Al, 2.4 Å deep: 537.54", "Al bonded to 5 O, 1.4 Å deep: 79.40", "Al bonded to 5 O, 3.2 Å deep: 79.84", "O bonded to H and Al, 0.0 Å deep: 536.31", "O bonded to H and Al, 0.5 Å deep: 537.19", "O bonded to H and 3 Al, 2.9 Å deep: 537.35", "Al bonded to 6 O, 2.8 Å deep: 79.67", "O bonded to 3 Al, 2.8 Å deep: 535.97", "O bonded to 3 Al, 2.8 Å deep: 536.76", "Al bonded to 4 O, 3.0 Å deep: 79.31", "O bonded to 2 Al, 2.5 Å deep: 535.84"], "structure": {"about": "In Å, with z along the outward normal. The atoms with lines are numbered, and the rest of the species and the slab's nearest atoms follow.", "cell_ang": [[10.363, 0.0, 0.0], [-0.074, 10.699, 0.0], [0.0, 0.0, 24.0]], "atoms": ["W1 0.00 0.00 0.00", "F2 0.49 -0.14 -2.03", "F3 1.81 -0.58 0.00", "Al4 -0.45 -0.19 -3.70", "O5 -1.47 0.75 -0.65", "O6 1.87 2.36 -2.69", "O7 -2.72 2.82 -1.80", "O8 -1.00 1.50 -3.26", "O9 -3.60 1.50 -4.00", "F 0.39 0.94 1.55", "F -0.30 -1.82 -0.61", "F 0.87 1.72 -0.57", "F -0.99 -0.87 1.34", "H -2.09 3.06 -1.11", "H 1.42 2.03 -1.83", "Al -1.35 3.06 -3.82", "Al 1.41 3.98 -3.19", "Al -5.29 1.85 -3.65", "Al 2.56 1.14 -3.78", "O 0.08 -1.89 -3.99", "H -0.07 -3.33 -1.59", "Al -3.17 0.36 -5.39", "Al -2.46 1.00 -2.26", "Al -3.66 4.30 -2.43", "O -1.46 -0.10 -5.32", "O -2.08 -0.70 -2.81", "O 1.36 0.11 -4.40", "H -2.24 -2.53 -0.09", "H 2.49 -1.60 -1.79", "O -2.43 5.38 -1.57", "O -5.20 3.30 -2.61", "O -3.93 0.14 -1.45", "O -2.61 4.41 -3.96", "O -4.29 -0.90 -4.98", "O 3.64 2.16 -4.73", "O -0.30 4.16 -2.89", "O 0.16 -4.00 -2.26"]}, "run_times": ["the ground state of a slab in VASP, in PBEsol and then r²SCAN and then HSE06, with its answer to a field (118 atoms): 750 s on 16 vCPUs (AMD EPYC).", "a core hole of a slab in VASP, in PBEsol and then r²SCAN and then HSE06, 9 runs (118 atoms): 314 to 716 s each on 16 vCPUs (AMD EPYC, Intel Xeon)."]}